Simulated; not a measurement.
{"formula": "Ni2CoGe", "space_group": "P4/mmm", "property": "orbital make-up of the electronic states", "method": {"name": "r²SCAN, with Löwdin's projections of the states", "program": "our DFT code", "known_error": "In our tests on 61 crystals, our DFT code and VASP agreed within 0.05 eV on a centre and 1 point on a share nine times in ten, but another choice of orbitals often changes a share by 10 to 60% of itself, and typically moves a centre by 0.1 eV, or by 0.3 for an early metal's d and 0.7 for a metal's p."}, "notes": ["Our DFT code projects the states on free atoms' orbitals, made orthogonal by Löwdin's method, and our own script averages over energy, so counts and shares are approximate.", "A shell's centre is the mean energy of the middle 80% of its filled states, over all its element's atoms, and its marks are the means around their 10% and 90% points. Its count includes its share of the bonds, so a formally empty shell has one too.", "Energies are from the Fermi level, and states are counted down to −12 eV, or −17 for Ge 4s and Ge 4p. A shell may have gaps between its marks, so its centre is a mean and needn't be a level. Weight in a distant band can pull a mark far out, and the centre too.", "Densities of states are of both spins, and are converged to about 5%, except beside narrow peaks and in dips. Those at the Fermi level are averaged over about 0.1 eV, so beside a steep edge they take in its tail.", "The rest of the states lies in shells that aren't named, such as most elements' outer s, or in no orbital, as between the atoms. Most metals' empty p shells aren't projected on, so their neighbours' counts and shares take in part of that weight.", "The remaining notes are on the crystal's structure and ground state.", "r²SCAN puts the magnetic metals Cr, Fe and Co too low in energy beside many of their compounds, so one that has been made can seem unstable, most of all where that element is among its competing phases.", "r²SCAN can give a metal moments that are too large, or that the real one lacks, and can choose the wrong order."], "caution": "The crystal's structure or ground state is in some doubt; see the notes after the results.", "structure": {"cell": {"a": 3.558, "c": 3.561}, "sites": [["Ni", "2e", 0, 0.5, 0.5], ["Co", "1a", 0, 0, 0], ["Ge", "1c", 0.5, 0.5, 0]], "relaxed_in": "r²SCAN", "starting_structure": "a calculated one from the Alexandria database"}, "values": {"filled_shells": {"Ni 3d": {"electrons_per_atom": 8.9, "centre_eV": -2.16, "lower_mark_eV": -4.2, "upper_mark_eV": -0.8}, "Co 3d": {"electrons_per_atom": 7.8, "centre_eV": -2.57, "lower_mark_eV": -4.6, "upper_mark_eV": -0.7}, "Ge 4s": {"electrons_per_atom": 1.5, "centre_eV": -9.88, "lower_mark_eV": -11.8, "upper_mark_eV": -3.4}, "Ge 4p": {"electrons_per_atom": 3.1, "centre_eV": -4.97, "lower_mark_eV": -7.4, "upper_mark_eV": -2.0}}, "states_at_the_fermi_level_per_eV_per_atom": 0.4, "mean_states_per_eV_per_atom_in_ranges_from_the_fermi_level": {"−1.5 to 0 eV": 1.46, "−0.3 to 0 eV": 0.49, "0 to 0.3 eV": 0.4, "0 to 1.5 eV": 0.6}, "shares_at_the_fermi_level_percent": {"Ni 3d": 54, "Co 3d": 29, "Ge 4p": 9, "Ge 4s": 1, "the rest": 6}, "states_at_the_fermi_level_per_eV_per_atom_of_its_element": {"Ni 3d": 0.43, "Co 3d": 0.47, "Ge 4s": 0.018, "Ge 4p": 0.15}}, "ground_state": {"method": "r²SCAN", "program": "our DFT code", "energy_above_hull_meV_per_atom": 69, "magnetic_order": "antiferromagnetic"}, "notes_on_the_results": {"notes": ["Within 1.5 eV of the Fermi level the density of states, per eV and atom and averaged over about 0.1 eV, is highest (2.68) at the lower end of that range. Within 1.5 eV of the Fermi level it is lowest (0.36) at the upper end of that range.", "The remaining notes are on the crystal's structure and ground state.", "In its magnetic order, a distortion strains the crystal by up to 2.7%, which is averaged out in the structure that is given."]}, "run_times": {"this_property": ["Our DFT code, r²SCAN single point with density of states (8 atoms, 500 k-points, 3,078-point k-mesh for the density of states, spin-polarised): 35 s on 16 vCPUs (AMD EPYC)."]}}